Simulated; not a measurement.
{"material": "amorphous Fe₆₀Co₂₈Zr₁₂", "nominal_atomic_percent": {"Co": 28.0, "Fe": 60.0, "Zr": 12.0}, "how_its_cells_were_made": "The learned potential PET-OMat-S 1.0 cooled 4 melts of about 100 atoms (starting temperature 1700 to 1900 K) at 13 to 15 K/ps, with its pressure corrected to DFT's, to 45% of their starting temperature, and then to 300 K in a few ps. VASP, in r²SCAN at one k-point, with collinear spin from a ferromagnetic start, then relaxed each glass's atoms and volume at 0 K. So fast a quench leaves more disorder than a real glass has, and the composition may really crystallise or unmix.", "cell": "Number 4 of 4. One cell's values scatter about the glass's.", "atoms_in_the_cell": {"Co": 28, "Fe": 60, "Zr": 12}, "structure": {"method": "A learned potential's quench, relaxed in r²SCAN by VASP.", "cubic_cell_side_angstrom": 10.907, "positions_angstrom": {"Co": [[1.81, 9.18, 4.23], [5.15, 10.74, 9.75], [2.93, 0.66, 8.14], [5.47, 1.53, 4.87], [8.27, 9.4, 6.38], [1.61, 2.14, 9.68], [9.97, 3.84, 4.16], [4.07, 5.95, 6.2], [3.46, 9.29, 1.9], [0.13, 0.88, 0.26], [1.17, 9.7, 1.73], [3.79, 10.43, 5.82], [2.65, 3.79, 0.07], [7.18, 4.28, 9.52], [8.08, 5.55, 3.62], [0.49, 0.34, 3.27], [6.17, 8.34, 9.16], [2.59, 4.05, 5.56], [0.67, 0.18, 8.76], [0.33, 3.43, 0.36], [4.66, 0.18, 1.06], [5.85, 3.92, 3.34], [10.57, 8.61, 3.41], [8.26, 3.46, 2.57], [3.96, 5.38, 3.87], [9.16, 1.42, 4.15], [8.59, 7.63, 2.61], [4.11, 4.83, 1.58]], "Fe": [[5.81, 6.39, 10.56], [7.27, 3.8, 7.09], [0.6, 8.15, 5.97], [2.97, 6.1, 10.01], [10.5, 7.49, 1.18], [1.06, 2.24, 7.28], [9.49, 2.74, 6.35], [8.92, 5.18, 5.8], [4.2, 7.14, 8.35], [9.83, 0.51, 7.17], [0.1, 9.44, 10.44], [1.96, 8.04, 0.29], [1.99, 6.39, 4.94], [5.06, 3.7, 5.81], [10.64, 6.25, 3.98], [7.31, 10.26, 8.26], [9.22, 7.65, 5.27], [0.28, 7.04, 9.63], [7.69, 0.99, 5.99], [4.41, 2.5, 1.44], [7.22, 10.83, 10.81], [3.16, 1.82, 5.99], [7.93, 5.93, 0.99], [6.04, 6.2, 2.53], [6.31, 5.71, 5.24], [5.58, 5.23, 7.94], [7.0, 7.91, 4.43], [1.79, 7.29, 2.66], [5.51, 10.31, 3.61], [0.42, 4.52, 6.07], [10.47, 6.48, 7.35], [9.65, 5.38, 10.33], [0.67, 2.04, 4.91], [6.12, 10.07, 5.91], [4.87, 4.1, 10.16], [6.44, 4.07, 1.1], [3.83, 2.97, 3.78], [10.09, 9.07, 7.88], [7.9, 10.07, 4.01], [5.65, 7.84, 6.56], [4.21, 8.64, 10.41], [1.4, 10.73, 6.22], [3.06, 8.23, 6.29], [10.01, 4.93, 1.86], [2.08, 1.67, 1.27], [9.41, 4.33, 8.15], [7.51, 3.24, 4.79], [0.83, 4.61, 9.17], [3.96, 7.07, 1.36], [4.55, 9.66, 7.87], [2.49, 10.63, 10.67], [10.46, 2.27, 2.35], [6.2, 2.04, 10.49], [1.21, 5.69, 0.68], [1.95, 6.15, 7.43], [10.15, 10.23, 5.06], [8.03, 1.89, 8.5], [3.85, 1.81, 10.07], [10.33, 2.31, 9.02], [9.28, 0.06, 9.66]], "Zr": [[6.73, 1.33, 2.48], [5.5, 1.58, 7.66], [7.8, 6.7, 7.71], [6.31, 8.77, 1.54], [1.97, 8.79, 8.5], [4.35, 8.0, 4.07], [9.32, 10.37, 1.7], [8.74, 2.67, 0.2], [3.24, 3.83, 8.08], [1.58, 4.19, 2.98], [8.54, 8.25, 10.33], [3.07, 0.48, 3.5]]}}, "density": {"method": "The volume that VASP's r²SCAN gave after the learned potential's quench.", "known_error": "Against 31 measured amorphous metals it was 3% high on average, and its root-mean-square error in a change was 9%.", "g_per_cm3": 7.8}}